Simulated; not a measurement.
{"formula": "MgSiO3", "space_group": "C2/c", "property": "quasiparticle band gap", "method": {"name": "G₀W₀ from r²SCAN, without phonons or spin–orbit coupling", "program": "dft", "known_error": "In our tests on 11 crystals to which it gave over 7 eV, G₀W₀ from r²SCAN missed the measured band gap by 0.45 eV on average and by up to 0.9, and was too wide in all five oxides and too narrow in three of four fluorides."}, "notes": ["Those differ slightly, which adds to the error of any difference between the runs, and can by itself fail a check.", "Excitons absorb light below this gap: by some tens of meV in a covalent semiconductor, by up to several tenths of an eV in an oxide, and by 1 to 4 eV where molecular ions or separate groups, such as NO₂⁻ or VO₄³⁻, hold them.", "The DFT code gives the quasiparticle levels, and our own scripts extrapolate them in plane waves and k-points and interpolate them onto a denser mesh of k-points.", "Coordinates of k are in the reciprocal axes of the conventional cell.", "The remaining notes are on the crystal's structure and ground state.", "A real form can lie above another if it is made at high pressure or temperature. DFT can also misrank two forms, as r²SCAN puts rutile above anatase, and hcp Co above bcc."], "structure": {"cell": {"a": 9.39, "b": 8.818, "c": 4.993, "beta": 102.45}, "sites": [["Mg", "4e", 0, 0.0958, 0.25], ["Mg", "4e", 0, 0.7286, 0.25], ["Si", "8f", 0.2017, 0.4095, 0.2853], ["O", "8f", 0.1211, 0.2656, 0.1322], ["O", "8f", 0.1218, 0.0916, 0.6408], ["O", "8f", 0.1469, 0.4419, 0.5785]], "relaxed_in": "r²SCAN", "starting_structure": "a calculated one from the Materials Project"}, "values": {"band_gap_eV": 8.3, "gap_type": "indirect", "valence_top_at": "zone-boundary point k = (1, 0, 0)", "conduction_bottom_at": "Γ", "least_direct_gap_eV": 8.47, "least_direct_gap_at": "Γ", "numerical_error_eV": 0.09, "quasiparticle_weight_at_valence_top": 0.81, "quasiparticle_weight_at_conduction_bottom": 0.87, "gap_between_the_same_states_in_r²SCAN_eV": 5.57, "gap_between_the_same_states_with_bare_exchange_eV": 15.6}, "measured": ["Measured on MgSiO3 (enstatite, Pbca): band gap 8.8 eV (300 K, normal-incidence specular reflectance)."], "ground_state": {"method": "r²SCAN", "program": "dft", "energy_above_hull_meV_per_atom": 9, "band_gap_eV": 5.57, "magnetic_order": "none"}, "notes_on_the_results": {"notes": ["On 32 k-points, with the screening and the empty bands cut off at 100 eV, G₀W₀'s gap is an unconverged 7.75 eV. Extrapolating the mesh, from 16 and 32 points, changes that by −0.01 eV. Extrapolating the basis, by runs with harder PAW files and cutoffs of up to 260 eV on a coarser mesh, and by a remainder that is fitted to higher cutoffs in small cells, changes it by +0.56 eV. The numerical error is about ±0.09 eV, mostly from the basis.", "Leaving out phonons usually makes so wide a gap wider than the real one, but G₀W₀ itself can fall short here, and the two errors then partly cancel: against measured gaps with the phonons' narrowing removed, G₀W₀ from r²SCAN was 0.3 eV too narrow in MgO and 0.9 in LiF.", "The remaining notes are on the crystal's structure and ground state.", "The crystal lies 9 meV per atom above another structure of this formula, a measured one (COD 1548551) in space group P2_1/c."]}, "run_times": {"this_property": ["G₀W₀@r²SCAN quasiparticle energies with their ground state, 2 runs (20 atoms, 522 bands, 100 eV screening cutoff): 7 s (2 k-points) and 21 s (16 k-points) on 4 vCPUs (AMD EPYC).", "G₀W₀@r²SCAN quasiparticle energies with their ground state (20 atoms, 32 k-points, 522 bands, 100 eV screening cutoff): 19 s on 16 vCPUs (AMD EPYC).", "G₀W₀@r²SCAN quasiparticle energies with their ground state, 3 runs (20 atoms, 2 k-points): from 56 s (557 bands, 105 eV screening cutoff) to 22 min (1,986 bands, 260 eV screening cutoff) on 4 vCPUs (AMD EPYC), summing to 26 min.", "r²SCAN single point with band energies (20 atoms, 48 k-points, bands at 7 k-points): 10 s on 4 vCPUs (AMD EPYC).", "Together these used 1.9 vCPU-hours."]}}